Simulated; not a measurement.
{"formula": "CsAs3O8", "space_group": "C2/c", "property": "lattice thermal conductivity", "of": {"temperature_K": 600}, "method": {"name": "the phonons' Boltzmann equation with three-phonon, four-phonon and isotope scattering, and wave-like tunnelling between branches, on forces from r²SCAN", "program": "The DFT code, phono3py 4.13 and FourPhonon 1.3, with our own scripts for the force constants", "known_error": "In our test of r²SCAN near 300 K on 7 crystals with such strongly damped phonons, it was typically a factor of 1.4 from the measured value, and mostly too low."}, "notes": ["The conductivity is a mean over directions, for the perfect lattice as it is at 0 K, whether or not that survives to this temperature.", "The force constants were fitted to the forces in 70 randomly displaced supercells, with Born charges found by perturbation theory with r²SCAN.", "The strongest bonds set the cubic forces' share, which says little of a loosely held atom.", "The carriers' medians are weighted by the heat that each mode carries, and that of the free path needn't be the product of the other two. These medians follow whichever modes still carry the heat, so more scattering can raise them.", "Branches are counted from the lowest at each wavevector.", "The phonons' mesh has 210 wavevectors, and a listed mode's share of the heat is that of all its equivalent wavevectors together. The modes nearest Γ also stand for the longer waves that the mesh misses, so their shares, and those of the lowest frequencies, depend on the mesh. The four-phonon rates are sampled at random, so the lifetime and share of a mode that is scattered mostly that way can be far off.", "Tunnelling between branches is in the conductivity, and is left out of the shares of the heat and of the medians.", "An element's sites are numbered in the order in which the structure lists them.", "Wavevectors q are in the reciprocal axes of the conventional cell.", "The remaining notes are on the crystal's structure and ground state.", "The gap in r²SCAN is typically 20 to 30% too narrow, by our tests."], "caution": "Some of these results are doubtful; see the notes after them.", "values": {"conductivity_W_per_m_K": 1.6, "conductivity_by_axis_W_per_m_K": {"a": 1.4, "b": 1.3, "c": 1.9}, "principal_conductivities_W_per_m_K": [1.3, 1.4, 2.0], "isotopically_pure_conductivity_W_per_m_K": 1.6, "conductivity_in_100_nm_grains_W_per_m_K": 1.4, "conductivity_by_axis_within_one_100_nm_grain_W_per_m_K": {"a": 1.2, "b": 1.2, "c": 1.8}, "frequency_below_which_heat_is_carried_in_100_nm_grains_cm-1": {"50%": 106, "90%": 405}, "percent_of_heat_by_the_lowest_three_branches_in_100_nm_grains": 29, "lattice_thermal_diffusivity_mm2_per_s": 0.61, "isochoric_heat_capacity_MJ_per_m3_K": 2.53, "heat_carriers": {"median_free_path_nm": 2.6, "median_speed_km_per_s": 2.0, "median_lifetime_ps": 1.3, "percent_of_heat_capacity_that_carries_half_the_heat": 4.2}, "frequency_below_which_heat_is_carried_cm-1": {"50%": 91, "90%": 390}, "percent_of_heat_by_frequency_cm-1": {"0 to 100": 52, "100 to 200": 23, "200 to 300": 9, "300 to 400": 6, "400 to 500": 3, "500 to 600": 2, "over 600": 5}, "percent_of_heat_by_branch": {"1": 19, "2": 12, "3": 4, "4": 0, "5": 3, "6": 2, "7 to 72": 60}, "modes_that_carry_the_most_heat": [{"branch": 1, "at": "q = (1/5, 0, 0)", "equivalent_wavevectors": 2, "frequency_cm-1": 22, "speed_km_per_s": 3.1, "lifetime_ps": 19, "percent_of_heat": 3.3}, {"branch": 2, "at": "q = (0, 0, 1/7)", "equivalent_wavevectors": 2, "frequency_cm-1": 20, "speed_km_per_s": 2.9, "lifetime_ps": 19, "percent_of_heat": 2.2}, {"branch": 2, "at": "q = (0, 1/3, 0)", "equivalent_wavevectors": 2, "frequency_cm-1": 29, "speed_km_per_s": 2.8, "lifetime_ps": 11, "percent_of_heat": 2.0}, {"branch": 1, "at": "q = (1/5, 0, −1/7)", "equivalent_wavevectors": 2, "frequency_cm-1": 18, "speed_km_per_s": 2.1, "lifetime_ps": 23, "percent_of_heat": 1.9}, {"branch": 1, "at": "q = (1/5, 1/3, 0)", "equivalent_wavevectors": 4, "frequency_cm-1": 25, "speed_km_per_s": 2.3, "lifetime_ps": 10, "percent_of_heat": 1.8}, {"branch": 3, "at": "q = (0, 0, 1/7)", "equivalent_wavevectors": 2, "frequency_cm-1": 30, "speed_km_per_s": 4.0, "lifetime_ps": 7.0, "percent_of_heat": 1.6}, {"branch": 2, "at": "q = (1/5, 0, 0)", "equivalent_wavevectors": 2, "frequency_cm-1": 26, "speed_km_per_s": 2.8, "lifetime_ps": 12, "percent_of_heat": 1.6}, {"branch": 2, "at": "q = (1/5, 1/3, 0)", "equivalent_wavevectors": 4, "frequency_cm-1": 32, "speed_km_per_s": 2.3, "lifetime_ps": 8.2, "percent_of_heat": 1.5}], "heat_capacity_weighted_anharmonic_linewidth_percent_of_frequency": 4.1, "cubic_forces_at_classical_thermal_displacements_percent_of_harmonic": 18, "four_phonon_percent_of_heat_carrying_phonons_scattering": 21, "tunnelling_percent_of_conductivity": 32}, "structure": {"cell": {"a": 8.566, "b": 11.747, "c": 7.625, "beta": 112.7}, "sites": [["Cs", "4e", 0, 0.0763, 0.25], ["As", "4e", 0, 0.4311, 0.25], ["As", "8f", 0.1222, 0.3267, 0.9284], ["O", "8f", 0.1038, 0.3244, 0.68], ["O", "8f", 0.1131, 0.3417, 0.1707], ["O", "8f", 0.1403, 0.4896, 0.9272], ["O", "8f", 0.1504, 0.1734, 0.9702]], "relaxed_in": "r²SCAN", "starting_structure": "a measured one from the Crystallography Open Database"}, "ground_state": {"method": "r²SCAN", "program": "dft", "energy_above_hull_meV_per_atom": 0, "magnetic_order": "none"}, "notes_on_the_results": {"notes": ["The direction of the lowest principal value lies along b.", "The conductivity would be 30% higher without four-phonon scattering, and 1% higher in the relaxation-time approximation.", "Our own correction for the longest sound waves, which phono3py's mesh samples poorly, gives 7% of the conductivity.", "The grains' walls are taken to scatter every phonon. The conductivity in grains includes 0.49 W/(m K) of tunnelling, which was calculated again with the walls' scattering added to the modes' widths. The values by axis within one grain include tunnelling.", "Tunnelling isn't calculated again for the mean values without four-phonon scattering and with one isotope of each element, but is held at 0.49 W/(m K).", "By the fitted force constants, the lowest optical mode at Γ is 44 cm⁻¹, with 99% of its kinetic energy on Cs; and the lowest mode of the waves that double the cell, at q = (1/2, 1/2, 1/2), is 32 cm⁻¹, with 49% of its kinetic energy on Cs, 29% on As (23% on As2) and 22% on O. Under 40 cm⁻¹ the fit can be off by tens of cm⁻¹, and can hide a weak instability. A mode can be low because its atoms are heavy, so these shares needn't show which atom is held most loosely.", "At 600 K its phonons are strongly damped. Heat then also shifts their frequencies, which is left out, and can change the value by a third or more.", "A separate calculation of its harmonic spectrum, by frozen waves, found no imaginary mode at its own wavevectors."]}, "run_times": {"this_property": ["Drawing of randomly displaced supercells: 3 s on 4 vCPUs (AMD EPYC).", "r²SCAN single point, 68 runs: from 7 s (72 atoms, 4 k-points) to 33 s (120 atoms, 2×2×2 k-mesh) on 16 vCPUs (AMD EPYC), summing to 14 min.", "r²SCAN single point, 6 runs: from 19 s (72 atoms, 2 k-points) to 27 s (120 atoms, 1 k-point) on 4 vCPUs (AMD EPYC), summing to 2.2 min.", "r²SCAN DFPT permittivity and Born charges with their ground state (24 atoms, 30 k-points, further k-points of its own for the field's response): 96 s on 4 vCPUs (Intel Xeon Platinum 8488C).", "phono3py and FourPhonon, phonon Boltzmann transport with three-phonon scattering and randomly sampled four-phonon processes, after a fit of force constants to given forces (24 atoms, 210 three-phonon q-points): 6.5 min on 16 vCPUs (AMD EPYC).", "Together these used 5.7 vCPU-hours."]}}